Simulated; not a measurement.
{"series": "On surfaces of Al₂O₃ that end in a halide, Ga(CH₃)₃ hands one CH₃ to a metal atom, and leaves with one of the surface's halogen atoms", "what_changes": "the face or the site", "about": "These values are gathered from the members' own records, and the series may have further members that aren't given here. A pair of members is compared in the methods that have both. The methods disagree on it if two put it in opposite orders, each by more than any stated margin, and it's otherwise too close to tell if one is within that margin. Signs are counted likewise. A percentage is null where the mean size is within the margin. Agreement between methods doesn't show that they're right.", "quantities": [{"quantity": "the saddle's energy from the gas, in eV", "methods_and_checks": ["A model of a step in thermal atomic layer etching. Materials and reagents are varied systematically, so this pair needn't be a known or workable etch. A star marks what is bound to the surface. Each gas is the one written molecule, though some would condense or form dimers, as those of Al and Ga do strongly. Plane-wave PAW DFT on slabs in the DFT code, with no zero-point terms. A learned potential proposed the structures, r²SCAN+rVV10 converged them, and any other method is a single point on those. This sort missed our check against the temperatures at which chlorosilanes begin to exchange Cl for F on fluoride powders, which tests only an order. Over 14 cases, the path's highest point over the free reagent in r²SCAN+rVV10 put 16 of 22 like pairs (73%) in the measured order, where the mark was 75% and chance gives 50%. No other reagent or sort of surface was tested. Si(CH₃)₄, which doesn't react, lay above SiCl₄ on 5 of the 5 fluorides that have both values, where the mark was 5 of 6. No single step's measured barrier was found. RPBE has no dispersion term, so can put a state that dispersion binds, as it does a large adsorbed molecule, far too high. The methods' agreement is therefore also counted without it. A search with twice the effort and another seed led DFT to a highest saddle or a product over 0.1 eV lower in 8 of 28 repeated cases (by up to 1.19 eV), and to another sort of outcome in 3. On bare oxides alone, it found a lower one in 4 of 7. "], "members": [{"member": "amorphous Al₂O₃ with 7.2 F per nm²", "note": "F* + Ga(CH₃)₃ → CH₃* + GaF(CH₃)₂. Ga goes to a terminal F of the same Al atom. The Ga–F bond is already made at the path's start, and its forming may have a barrier. In r²SCAN+rVV10 this path's own products lie 1.1 eV above the saddle. It's on the prepared surface, which can rebuild to a lower form. Its own record lists a doubt. Its saddle is very loose, or another motion's.", "r²SCAN+rVV10": -0.56, "HSE06-D3(BJ)": -0.54, "rev-vdW-DF2": -0.36, "RPBE": 0.46, "ωB97M-V": -0.53}, {"member": "fluorinated α-Al₂O₃(0001), with 10.2 F per nm²", "note": "F* + Ga(CH₃)₃ → CH₃* + GaF(CH₃)₂. Ga goes to a terminal F of the same Al atom. It's on the prepared surface, which can rebuild to a lower form. No path was found."}, {"member": "fluorinated α-Al₂O₃(0001), with 15.3 F per nm²", "note": "F* + Ga(CH₃)₃ → CH₃* + GaF(CH₃)₂. Ga goes to a bridging F of the same Al atom. In r²SCAN+rVV10 this path's own products lie 0.4 eV above the saddle. Other bonds have also changed by the path's end. Its own record lists a doubt.", "r²SCAN+rVV10": 1.24, "HSE06-D3(BJ)": 1.27, "rev-vdW-DF2": 1.27, "RPBE": 2.16, "ωB97M-V": 1.2}], "agreement": {"margin": 0.03, "all methods but RPBE": {"on_each_member's_sign": {"agree": 2, "disagree": 0}, "on_each_pair's_order": {"agree": 1, "disagree": 0}}, "all methods": {"on_each_member's_sign": {"agree": 1, "disagree": 1}, "on_each_pair's_order": {"agree": 1, "disagree": 0}}, "HSE06-D3(BJ) against r²SCAN+rVV10": {"on_each_member's_sign": {"agree": 2, "disagree": 0}, "on_each_pair's_order": {"agree": 1, "disagree": 0}, "mean_difference": 0.025, "mean_absolute_difference_as_percent_of_the_mean_size": 2.8, "mean_absolute_difference_in_changes_between_members_as_percent_of_their_mean_size": 0.6}, "rev-vdW-DF2 against r²SCAN+rVV10": {"on_each_member's_sign": {"agree": 2, "disagree": 0}, "on_each_pair's_order": {"agree": 1, "disagree": 0}, "mean_difference": 0.115, "mean_absolute_difference_as_percent_of_the_mean_size": 12.8, "mean_absolute_difference_in_changes_between_members_as_percent_of_their_mean_size": 9.4}, "ωB97M-V against r²SCAN+rVV10": {"on_each_member's_sign": {"agree": 2, "disagree": 0}, "on_each_pair's_order": {"agree": 1, "disagree": 0}, "mean_difference": -0.005, "mean_absolute_difference_as_percent_of_the_mean_size": 3.9, "mean_absolute_difference_in_changes_between_members_as_percent_of_their_mean_size": 3.9}, "RPBE against r²SCAN+rVV10": {"on_each_member's_sign": {"agree": 1, "disagree": 1}, "on_each_pair's_order": {"agree": 1, "disagree": 0}, "mean_difference": 0.97, "mean_absolute_difference_as_percent_of_the_mean_size": 107.8, "mean_absolute_difference_in_changes_between_members_as_percent_of_their_mean_size": 5.6}}}, {"quantity": "the adsorption energy, in eV", "methods_and_checks": ["A model of a step in thermal atomic layer etching. Materials and reagents are varied systematically, so this pair needn't be a known or workable etch. A star marks what is bound to the surface. Each gas is the one written molecule, though some would condense or form dimers, as those of Al and Ga do strongly. Plane-wave PAW DFT on slabs in the DFT code, with no zero-point terms. A learned potential proposed the structures, r²SCAN+rVV10 converged them, and any other method is a single point on those. This sort missed our check against the temperatures at which chlorosilanes begin to exchange Cl for F on fluoride powders, which tests only an order. Over 14 cases, the path's highest point over the free reagent in r²SCAN+rVV10 put 16 of 22 like pairs (73%) in the measured order, where the mark was 75% and chance gives 50%. No other reagent or sort of surface was tested. Si(CH₃)₄, which doesn't react, lay above SiCl₄ on 5 of the 5 fluorides that have both values, where the mark was 5 of 6. No single step's measured barrier was found. RPBE has no dispersion term, so can put a state that dispersion binds, as it does a large adsorbed molecule, far too high. The methods' agreement is therefore also counted without it. A search with twice the effort and another seed led DFT to a highest saddle or a product over 0.1 eV lower in 8 of 28 repeated cases (by up to 1.19 eV), and to another sort of outcome in 3. On bare oxides alone, it found a lower one in 4 of 7. "], "members": [{"member": "amorphous Al₂O₃ with 7.2 F per nm²", "note": "No reliable value was found."}, {"member": "fluorinated α-Al₂O₃(0001), with 10.2 F per nm²", "note": "F* + Ga(CH₃)₃ → CH₃* + GaF(CH₃)₂. The gas is bound as an adduct, by its Ga to the surface's F. A ligand has all but passed to the surface. It's on the prepared surface, which can rebuild to a lower form. Its own record lists a doubt.", "r²SCAN+rVV10": -1.06, "HSE06-D3(BJ)": -1.02, "rev-vdW-DF2": -0.83, "RPBE": 0.05, "ωB97M-V": -1.0}, {"member": "fluorinated α-Al₂O₃(0001), with 15.3 F per nm²", "note": "F* + Ga(CH₃)₃ → CH₃* + GaF(CH₃)₂. Its own record lists a doubt.", "r²SCAN+rVV10": -0.4, "HSE06-D3(BJ)": -0.49, "rev-vdW-DF2": -0.33, "RPBE": 0.24, "ωB97M-V": -0.42}], "agreement": {"margin": 0.03, "all methods but RPBE": {"on_each_member's_sign": {"agree": 2, "disagree": 0}, "on_each_pair's_order": {"agree": 1, "disagree": 0}}, "all methods": {"on_each_member's_sign": {"agree": 0, "disagree": 2}, "on_each_pair's_order": {"agree": 1, "disagree": 0}}, "HSE06-D3(BJ) against r²SCAN+rVV10": {"on_each_member's_sign": {"agree": 2, "disagree": 0}, "on_each_pair's_order": {"agree": 1, "disagree": 0}, "mean_difference": -0.025, "mean_absolute_difference_as_percent_of_the_mean_size": 8.9, "mean_absolute_difference_in_changes_between_members_as_percent_of_their_mean_size": 19.7}, "rev-vdW-DF2 against r²SCAN+rVV10": {"on_each_member's_sign": {"agree": 2, "disagree": 0}, "on_each_pair's_order": {"agree": 1, "disagree": 0}, "mean_difference": 0.15, "mean_absolute_difference_as_percent_of_the_mean_size": 20.5, "mean_absolute_difference_in_changes_between_members_as_percent_of_their_mean_size": 24.2}, "ωB97M-V against r²SCAN+rVV10": {"on_each_member's_sign": {"agree": 2, "disagree": 0}, "on_each_pair's_order": {"agree": 1, "disagree": 0}, "mean_difference": 0.02, "mean_absolute_difference_as_percent_of_the_mean_size": 5.5, "mean_absolute_difference_in_changes_between_members_as_percent_of_their_mean_size": 12.1}, "RPBE against r²SCAN+rVV10": {"on_each_member's_sign": {"agree": 0, "disagree": 2}, "on_each_pair's_order": {"agree": 1, "disagree": 0}, "mean_difference": 0.875, "mean_absolute_difference_as_percent_of_the_mean_size": 119.9, "mean_absolute_difference_in_changes_between_members_as_percent_of_their_mean_size": 71.2}}}, {"quantity": "the reaction energy, in eV", "methods_and_checks": ["A model of a step in thermal atomic layer etching. Materials and reagents are varied systematically, so this pair needn't be a known or workable etch. A star marks what is bound to the surface. Each gas is the one written molecule, though some would condense or form dimers, as those of Al and Ga do strongly. Plane-wave PAW DFT on slabs in the DFT code, with no zero-point terms. A learned potential proposed the structures, r²SCAN+rVV10 converged them, and any other method is a single point on those. This sort missed our check against the temperatures at which chlorosilanes begin to exchange Cl for F on fluoride powders, which tests only an order. Over 14 cases, the path's highest point over the free reagent in r²SCAN+rVV10 put 16 of 22 like pairs (73%) in the measured order, where the mark was 75% and chance gives 50%. No other reagent or sort of surface was tested. Si(CH₃)₄, which doesn't react, lay above SiCl₄ on 5 of the 5 fluorides that have both values, where the mark was 5 of 6. No single step's measured barrier was found. RPBE has no dispersion term, so can put a state that dispersion binds, as it does a large adsorbed molecule, far too high. The methods' agreement is therefore also counted without it. A search with twice the effort and another seed led DFT to a highest saddle or a product over 0.1 eV lower in 8 of 28 repeated cases (by up to 1.19 eV), and to another sort of outcome in 3. On bare oxides alone, it found a lower one in 4 of 7. "], "members": [{"member": "amorphous Al₂O₃ with 7.2 F per nm²", "note": "F* + Ga(CH₃)₃ → CH₃* + GaF(CH₃)₂. It's on the prepared surface, which can rebuild to a lower form. The surface after is in the lowest form that was found with the ligand on that atom, and not the path's own. In that form the metal atom has moved by 2.9 Å, and the value includes that. Its own record lists a doubt.", "r²SCAN+rVV10": 0.41, "rev-vdW-DF2": 0.19, "RPBE": 0.02, "HSE06-D3(BJ)": 0.43, "ωB97M-V": 0.3}, {"member": "fluorinated α-Al₂O₃(0001), with 10.2 F per nm²", "note": "F* + Ga(CH₃)₃ → CH₃* + GaF(CH₃)₂. It's on the prepared surface, which can rebuild to a lower form. Its own record lists a doubt.", "r²SCAN+rVV10": 0.33, "HSE06-D3(BJ)": 0.29, "rev-vdW-DF2": 0.26, "RPBE": 0.31, "ωB97M-V": 0.31}, {"member": "fluorinated α-Al₂O₃(0001), with 15.3 F per nm²", "note": "F* + Ga(CH₃)₃ → CH₃* + GaF(CH₃)₂. Its own record lists a doubt.", "r²SCAN+rVV10": 1.61, "HSE06-D3(BJ)": 1.51, "rev-vdW-DF2": 1.5, "RPBE": 1.68, "ωB97M-V": 1.58}], "agreement": {"margin": 0.03, "all methods but RPBE": {"on_each_member's_sign": {"agree": 3, "disagree": 0}, "on_each_pair's_order": {"agree": 2, "disagree": 1}}, "all methods": {"on_each_member's_sign": {"agree": 2, "disagree": 0, "too_close_to_tell": 1}, "on_each_pair's_order": {"agree": 2, "disagree": 1}}, "rev-vdW-DF2 against r²SCAN+rVV10": {"on_each_member's_sign": {"agree": 3, "disagree": 0}, "on_each_pair's_order": {"agree": 2, "disagree": 1}, "mean_difference": -0.133, "mean_absolute_difference_as_percent_of_the_mean_size": 17.0, "mean_absolute_difference_in_changes_between_members_as_percent_of_their_mean_size": 11.7}, "HSE06-D3(BJ) against r²SCAN+rVV10": {"on_each_member's_sign": {"agree": 3, "disagree": 0}, "on_each_pair's_order": {"agree": 3, "disagree": 0}, "mean_difference": -0.04, "mean_absolute_difference_as_percent_of_the_mean_size": 6.8, "mean_absolute_difference_in_changes_between_members_as_percent_of_their_mean_size": 9.4}, "ωB97M-V against r²SCAN+rVV10": {"on_each_member's_sign": {"agree": 3, "disagree": 0}, "on_each_pair's_order": {"agree": 2, "disagree": 0, "too_close_to_tell": 1}, "mean_difference": -0.0533, "mean_absolute_difference_as_percent_of_the_mean_size": 6.8, "mean_absolute_difference_in_changes_between_members_as_percent_of_their_mean_size": 7.0}, "RPBE against r²SCAN+rVV10": {"on_each_member's_sign": {"agree": 2, "disagree": 0, "too_close_to_tell": 1}, "on_each_pair's_order": {"agree": 2, "disagree": 1}, "mean_difference": -0.113, "mean_absolute_difference_as_percent_of_the_mean_size": 20.4, "mean_absolute_difference_in_changes_between_members_as_percent_of_their_mean_size": 35.9}}}]}